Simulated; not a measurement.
{"formula": "BiMgRh2O6", "space_group": "R3", "property": "band gap", "method": {"name": "HSE06, without phonons or spin–orbit coupling", "program": "dft", "known_error": "We have no test on such magnets, and in our tests on 44 magnetic insulators of 3d metals HSE06 missed the measured gap by 0.7 eV on average."}, "notes": ["The least direct gap is taken within one spin.", "In our tests on eight semiconductors of Ru or Ir, HSE06's gaps were 0.3 eV wider than measured on average, and r²SCAN's were the nearer in six.", "Spin–orbit coupling, which is left out, may narrow or close this gap.", "In our tests on 266 insulators with bismuth, it took 0.45 eV off the gap in the median, and up to 1.7.", "HSE06's band edges were sought on its k-mesh, at points where the ground state's bands lie at or near their edges, and where its own levels pointed to a narrower gap. So a place that symmetry doesn't fix is usually taken from those bands, and is only rough.", "HSE06 with spin–orbit coupling isn't set up here for magnets.", "An atomic sphere holds only a third to three quarters of a 4d or 5d ion's spin.", "Coordinates of k are in the reciprocal axes of the conventional cell.", "The remaining notes are on the crystal's structure and ground state.", "Without a U, r²SCAN can turn an insulating oxide or halide with moments into a metal.", "r²SCAN can give a metal moments that are too large, or that the real one lacks, and can choose the wrong order."], "caution": "Some of these results are doubtful; see the notes after them.", "structure": {"cell": {"a": 5.4, "c": 13.568}, "sites": [["Bi", "3a", 0, 0, 0], ["Mg", "3a", 0, 0, 0.4866], ["Rh", "3a", 0, 0, 0.2756], ["Rh", "3a", 0, 0, 0.7792], ["O", "9b", 0.0218, 0.7125, 0.8727], ["O", "9b", 0.0289, 0.4127, 0.042]], "relaxed_in": "r²SCAN", "starting_structure": "a calculated one from the Alexandria database"}, "values": {"band_gap_eV": 0.23, "gap_type": "between opposite spins", "valence_top_at": "near k = (0.39, 0.09, 0.84)", "conduction_bottom_at": "Γ", "least_direct_gap_eV": 1.09, "least_direct_gap_at": "near k = (0.13, −0.09, 0.21)", "band_gap_with_spin_orbit_eV": null, "sizes_of_the_largest_moments_within_atomic_spheres_μB": {"O": 0.15, "Rh": 0.12}}, "ground_state": {"method": "r²SCAN", "program": "dft", "energy_above_hull_meV_per_atom": 91, "band_gap_eV": 0.0, "band_gap_with_spin_orbit_eV": 0.0, "magnetic_order": "ferromagnetic", "kind_of_order_is_decided_in_this_method": false}, "notes_on_the_results": {"notes": ["The valence top is in the majority spin, and the conduction bottom in the other.", "HSE06's run for the gap ends with other moments than the ground state's: the net moment per formula unit goes from 0.59 to 1.00 μB.", "HSE06 can hold up moments and open a false gap in a compound of a 4d or 5d metal that is really a metal, as many ruthenates and molybdates are.", "The remaining notes are on the crystal's structure and ground state.", "The magnetic order is undecided, since the lowest states are too close to rank with confidence."]}, "run_times": {"this_property": ["HSE06 single point with band energies, 4 runs (10 atoms, 5×5×5 k-mesh, spin-polarised): from 47 s (bands at 15 k-points) to 53 s (bands at 14 k-points) on 16 vCPUs (AMD EPYC), summing to 3.4 min.", "PBEsol+U single point (10 atoms, 3×3×3 k-mesh, spin-polarised): 5 s on 4 vCPUs (Intel Xeon).", "HSE06 single point (10 atoms, 5×5×5 k-mesh, spin-polarised): 26 s on 16 vCPUs (AMD EPYC).", "Together these used 62 vCPU-minutes."]}}